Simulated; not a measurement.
{"formula": "MnNi5Zn2", "space_group": "I4/mmm", "property": "magnetic ground state among collinear orders", "method": {"name": "r²SCAN", "program": "dft", "known_error": "On metals of V to Ni other than oxides and halides in our tests, it told rightly whether a magnet has a net moment or is an antiferromagnet in 82 of 96, made strong magnets' net moments 14% too large on average, and gave moments to 13 of 22 that have no magnetic order. Its competing phases and elements may have used any of our builds. Put on one zero, their energies agreed within 0.13 meV per atom in nine of ten, but about one magnetic run in fifty ended in another state."}, "notes": ["The moments are spins alone, and a site's is that within a sphere whose radius is about 0.4 of its atom's shortest bond.", "A label such as Ni1 counts that element's sites, in the structure's order.", "Plain r²SCAN's moments in the antiferromagnetic metals that we tested were about right where the measured ones are large, but 1 to 2 μB too high where those are about 2 μB or less. Plain r²SCAN also gives moments, small or large, to many metals that have no magnetic order."], "caution": "Some of these results are doubtful; see the notes after them.", "values": {"magnetic_order": "antiferromagnetic", "kind_of_order_is_decided_in_this_method": true, "net_moment_μB_per_formula_unit": 0.0, "site_moments_μB": {"Mn": [3.56, -3.56], "Ni1": [0.81, -0.81], "Ni2": [0.48, -0.48]}, "list_of_orders": [{"order": "the ground state's order (spins opposed in none of the Mn–Mn pairs at 3.67 Å and all at 7.26 Å)", "energy_meV_per_magnetic_atom": -22}, {"order": "parallel spins", "energy_meV_per_magnetic_atom": 0}, {"order": "spins opposed in half of the Mn–Mn pairs at 3.67 Å and half at 7.26 Å", "energy_meV_per_magnetic_atom": 115}, {"order": "spins opposed in all of the Mn–Mn pairs at 3.67 Å and half at 7.26 Å", "energy_meV_per_magnetic_atom": 123}]}, "structure": {"cell": {"a": 3.654, "c": 13.666}, "sites": [["Mn", "2a", 0, 0, 0], ["Ni", "2b", 0, 0, 0.5], ["Ni", "8g", 0, 0.5, 0.1242], ["Zn", "4e", 0, 0, 0.2498]], "relaxed_in": "r²SCAN", "starting_structure": "a calculated one from the Alexandria database"}, "ground_state": {"method": "r²SCAN", "program": "dft", "energy_above_hull_meV_per_atom": 38}, "notes_on_the_results": {"notes": ["By their coarse meshes of k-points, the list's energies can be several meV off.", "Spins are parallel out to 5.78 Å, and opposed in all of the Mn–Ni1 pairs at 6.83 Å and in 2/3 of the Mn–Mn pairs at 7.31 Å. That leaves out the Ni atoms with smaller moments. The spins form alternating (001) layers, 6.8 Å apart.", "This is the lowest state found from five collinear starts. The list's distances and energies, per magnetic atom, are from rougher runs with fewer k-points, on the structure relaxed from parallel spins. With the two compared states relaxed and with the full k-points, this state lies 26 meV per magnetic atom below parallel spins. The atoms that count as magnetic here are all of the Mn and 1/5 of the Ni."]}}